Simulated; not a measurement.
{"title": "CH₃* + H* → CH₄(g), at two bonded surface atoms (Ga–CH₃ and As–H) on Al₀.₅Ga₀.₅As(110)", "sort": "recombinative desorption", "process": "epitaxy on Al₀.₅Ga₀.₅As from the vapour, or its doping, pretreatment or contamination", "equation": "CH₃* + H* → CH₄(g)", "surface": "Al₀.₅Ga₀.₅As(110): unreconstructed, and the face of cleavage rather than the usual one of growth. It is clean but for the reacting site. The site is two bonded surface atoms (Ga and As), of which the first bears CH₃ and the second H. In the equation, * marks a group on the surface.", "series": [{"series": "recombinative desorption, as the crystal changes (reaction: CH₃* + H* → CH₄(g); face: (110); cover of the other sites: none; site: two bonded surface atoms)", "what_changes": "the crystal", "here": "Al₀.₅Ga₀.₅As, at two bonded surface atoms (Ga–CH₃ and As–H)"}, {"series": "recombinative desorption, as the reaction changes (crystal: Al₀.₅Ga₀.₅As; face: (110); cover of the other sites: none; site: two bonded surface atoms)", "what_changes": "the reaction", "here": "CH₃* + H* → CH₄(g), at two bonded surface atoms (Ga–CH₃ and As–H)"}], "method": {"slab": "The slab has 5 atomic layers, and was built at the weighted mean of the r²SCAN+rVV10 lattice constants of GaAs and AlAs. Its atoms are in one fixed random arrangement, apart from the site's, and other arrangements would give other values. Its lowest layer is held, as is the underside's ending of H. The top's reconstruction and cover were chosen, and weren't tested against others. For this record DFT relaxed all but the 24 held atoms of the slab's 77 (Al₁₄Ga₁₆As₃₀CH₁₆), in a periodic cell of 12.00 by 11.31 Å at 90° (1.36 nm²) that is 25 Å high.", "dft": "Plane-wave PAW DFT in our DFT code, with a cutoff of 510 eV (around which the plane waves fade out), a 2×2 mesh of k-points shifted from Γ by 0.5 and 0.5 of a step, Gaussian smearing of 0.02 eV and a dipole correction. Each gas is one molecule in a box, at the same cutoff. Structures were converged on r²SCAN+rVV10's own forces, to 0.03 eV/Å unless a doubt says otherwise, by our optimiser, in which a learned potential only chooses the next point. Each energy is then a single point with a search for lower electronic states, magnetic ones included. The values in HSE06-D3(BJ), rev-vdW-DF2, RPBE and ωB97M-V are such single points on r²SCAN+rVV10's structures, and not those methods' own minima or saddles. RPBE has no dispersion term, so can put a state that dispersion binds, as it does a large adsorbed molecule, far too high.", "search": "Paths were searched with the potential PET-MAD (PET-MAD-S 1.6, learned from r²SCAN without spin), with D3(BJ) added. From 1 choice of reacting atoms it relaxed 95 poses with the bonds half made, tried to climb from 1 of them to saddles, and drove the bonds from 10 other starts, and found 7 paths, repeats included. One of the lowest paths was then tried in DFT. Each saddle has a negative curvature in DFT, and was followed down on both sides. A lower path, or another reaction altogether, may exist.", "zero_point_terms": "They are harmonic, from the vibrations of 11 atoms at and around the reacting bonds, with all the others held. Each is for r²SCAN+rVV10's own states, and needn't suit a method whose value is between others.", "warnings": "The optimiser's points go through the program's interface for dynamics, which can warn of a trajectory's energy whenever the search jumps to an unrelated structure. A real change of electronic state at a given structure shows against its single point, and is then listed as a doubt."}, "known_errors": ["This sort of step missed our check against measurements. Against 6 measured barriers to the desorption of H₂ from Si, Ge and diamond, and of HCl and HBr from Ge, with zero-point terms added and the lowest of our mechanisms for each, r²SCAN+rVV10 was off by 0.33 eV on average (15% of their mean size), and too high in 4. On the same structures the error was 0.34 eV (15%) in HSE06-D3(BJ), 0.43 eV (19%) in rev-vdW-DF2, 0.49 eV (21%) in RPBE. Of 8 differences over 0.3 eV between those cases, r²SCAN+rVV10 had the right sign in 8, and was off by 0.63 eV (39%) on average. Most of the references rest on desorption peaks with an assumed prefactor, and are uncertain by about 15%. The largest misses, on diamond, are each for one mechanism. ", "In 94 random steps of this kind, a second search with two to four times the tries found a path more than 0.1 eV lower, or one with no barrier, in 6, where barriers averaged 1.0 eV. Six slower ones hadn't ended, and neither search can find a mechanism that wasn't among its routes.", "On our structures, mostly of non-metals, VASP's single points repeated 133 of r²SCAN+rVV10's barriers to 0.008 eV on average (1% of their mean size), and 159 reaction energies to 0.012 eV (1%). A finer k-mesh moved such values by under 0.01 eV on average (under 1%), and by 0.17 eV at most.", "Energies are electronic ones, extrapolated to no smearing, with no zero-point, thermal or entropy terms and no spin–orbit coupling. They hold for this slab and coverage, and the slab's size wasn't varied for this case."], "doubts": ["Some of these results are doubtful; see the notes after them."], "reacting_bonds": {"site_and_mechanism": "the two groups join and leave", "bonds_to_form": ["C74–H73"], "bonds_to_break": ["Ga5–C74", "As2–H73"]}, "outcome": "One saddle was found on the path.", "values": [{"quantity": "barrier", "definition": "The energy of the saddle less that of the surface before the step. The path itself starts 0.49 eV above the latter, and no barrier between those two was calculated.", "eV": {"r²SCAN+rVV10": 1.54, "HSE06-D3(BJ)": 1.61, "rev-vdW-DF2": 1.44, "RPBE": 1.47, "ωB97M-V": 1.81}, "agreement": "The slab's 4 methods with dispersion span 0.37 eV, or 24% of r²SCAN+rVV10's value.", "zero_point_term_to_add_eV": {"r²SCAN+rVV10": -0.07}}, {"quantity": "reverse barrier", "definition": "The energy of the saddle less that of the path's end.", "eV": {"r²SCAN+rVV10": 1.87, "HSE06-D3(BJ)": 1.94, "rev-vdW-DF2": 1.88, "RPBE": 2.03, "ωB97M-V": 2.12}, "agreement": "The slab's 4 methods with dispersion span 0.25 eV, or 13% of r²SCAN+rVV10's value.", "zero_point_term_to_add_eV": {"r²SCAN+rVV10": -0.12}}, {"quantity": "reaction energy", "definition": "The energy of the products apart less that of the surface before the step. It's negative where the step releases energy. The surface after is the lowest of 2 relaxed forms.", "eV": {"r²SCAN+rVV10": -0.15, "HSE06-D3(BJ)": -0.1, "rev-vdW-DF2": -0.29, "RPBE": -0.7, "ωB97M-V": -0.1}, "agreement": "The slab's 4 methods with dispersion agree on the sign, and span 0.19 eV, or 127% of r²SCAN+rVV10's value. RPBE, without dispersion, has the same sign as r²SCAN+rVV10.", "zero_point_term_to_add_eV": {"r²SCAN+rVV10": 0.03}}, {"quantity": "reaction energy before anything leaves", "definition": "The energy of the path's end less that of the surface before the step.", "eV": {"r²SCAN+rVV10": -0.34, "HSE06-D3(BJ)": -0.32, "rev-vdW-DF2": -0.44, "RPBE": -0.56, "ωB97M-V": -0.32}, "agreement": "The slab's 4 methods with dispersion agree on the sign, and span 0.12 eV, or 35% of r²SCAN+rVV10's value. RPBE, without dispersion, has the same sign as r²SCAN+rVV10.", "zero_point_term_to_add_eV": {"r²SCAN+rVV10": 0.06}}, {"quantity": "desorption energy of what leaves", "definition": "The energy of the products apart less that of the path's end. It includes the surface's relaxation afterwards, and no barrier to it was searched for.", "eV": {"r²SCAN+rVV10": 0.18, "HSE06-D3(BJ)": 0.22, "rev-vdW-DF2": 0.14, "RPBE": -0.14, "ωB97M-V": 0.22}, "agreement": "The slab's 4 methods with dispersion agree on the sign, and span 0.08 eV, or 44% of r²SCAN+rVV10's value. RPBE, without dispersion, has the opposite sign to r²SCAN+rVV10.", "zero_point_term_to_add_eV": {"r²SCAN+rVV10": -0.02}}], "rate_constants": {"about": "log₁₀ of rates in s⁻¹ over one saddle at one site, by harmonic transition-state theory. Each takes its method's energies, and r²SCAN+rVV10's quantum vibrations of the atoms that the zero-point terms cover, with those under 50 cm⁻¹ raised to that. The spread is that of the methods with dispersion. It isn't the whole error, since tunnelling, other paths, anharmonic motion and the other atoms' entropy are left out. None is given where a barrier is too low for the theory, or from a molecule that the method binds by under 3kT. They haven't been checked against measurements, and aren't rates of growth or etching.", "tables": [{"of": "From the surface before the step over the saddle.", "rates": [{"celsius": 400, "log10_per_second": {"r²SCAN+rVV10": 1.8, "HSE06-D3(BJ)": 1.2, "rev-vdW-DF2": 2.5, "RPBE": 2.3, "ωB97M-V": -0.3}, "spread_in_decades": 2.8}, {"celsius": 550, "log10_per_second": {"r²SCAN+rVV10": 3.8, "HSE06-D3(BJ)": 3.3, "rev-vdW-DF2": 4.4, "RPBE": 4.2, "ωB97M-V": 2.1}, "spread_in_decades": 2.3}, {"celsius": 700, "log10_per_second": {"r²SCAN+rVV10": 5.2, "HSE06-D3(BJ)": 4.8, "rev-vdW-DF2": 5.7, "RPBE": 5.6, "ωB97M-V": 3.8}, "spread_in_decades": 1.9}]}, {"of": "Backwards from the path's end over the saddle. The molecule can desorb instead, so this doesn't rank gases by how readily they react.", "rates": [{"celsius": 400, "log10_per_second": {"r²SCAN+rVV10": null, "HSE06-D3(BJ)": -2.8, "rev-vdW-DF2": null, "RPBE": null, "ωB97M-V": -4.2}}]}]}, "states": {"about": "All of these are r²SCAN+rVV10's, unless a key names another method. An atom's number is its place in the cell, and a bonded neighbour is any atom within about 1.3 times the sum of the covalent radii, which at a saddle can be a mere contact. Energies count from the surface before the step, with any arriving gas far away. An imaginary wavenumber is from DFT's curvature along a direction that the optimiser's model gave, so its size is a lower limit. Stiff vibrations are the harmonic ones above 1300 cm⁻¹, of the atoms around the reacting bonds alone. A slab's gap and edges are those of the whole thin slab at its k-points, surface states and underside included, so they aren't the material's own. Those points omit Γ, so they can overstate even the slab's gap, and serve only to compare states. Where a molecule has no bound empty level, its LUMO is a state of its box. The dipole is the whole cell's, and is positive where its positive end is on top.", "in_order": [{"state": "the surface before the step", "is": "a minimum", "energy_eV": 0.0, "lengths_Å": {"C74–H73": 4.04, "Ga5–C74": 1.96, "As2–H73": 1.51}, "stiff_vibrations_per_cm": [1444, 1447, 2181, 3028, 3115, 3122], "bonded_neighbours_Å": {"As2": "H73 1.51, Ga4 2.43, Ga14 2.46, Ga5 2.57", "Ga5": "C74 1.96, As3 2.45, As17 2.48, As2 2.57", "H73": "As2 1.51", "C74": "H75 1.09, H77 1.09, H76 1.09, Ga5 1.96"}, "bader_charges_e": {"As2": -0.3, "Ga5": 0.95, "H73": -0.22, "C74": -0.39}, "gap_eV": {"r²SCAN+rVV10": 1.84, "HSE06-D3(BJ)": 2.22}, "band_edges_from_the_vacuum_eV": {"r²SCAN+rVV10": {"highest_filled": -5.52, "lowest_empty": -3.67}, "HSE06-D3(BJ)": {"highest_filled": -5.71, "lowest_empty": -3.49}}, "dipole_e_Å": 0.03}, {"state": "the path's start", "is": "a minimum", "energy_eV": 0.49, "lengths_Å": {"C74–H73": 3.1, "Ga5–C74": 1.96, "As2–H73": 1.55}, "other_bonds_since_the_reactants": "As2–Ga5 parted"}, {"state": "the saddle", "is": "a saddle", "energy_eV": 1.54, "lengths_Å": {"C74–H73": 1.58, "Ga5–C74": 2.13, "As2–H73": 1.82}, "angles_deg": {"Ga5–C74–H73": 53, "As2–H73–C74": 167}, "imaginary_wavenumber_per_cm": 1128, "stiff_vibrations_per_cm": [1423, 1437, 1502, 2991, 3082, 3143], "bonded_neighbours_Å": {"As2": "H73 1.82, Ga4 2.41, Ga14 2.46, Ga5 2.80", "Ga5": "H73 1.72, C74 2.13, As3 2.40, As17 2.40, As2 2.80", "H73": "Ga5 1.72, As2 1.82", "C74": "H76 1.09, H75 1.09, H77 1.10, Ga5 2.13"}, "bader_charges_e": {"As2": -0.57, "Ga5": 0.87, "H73": 0.0, "C74": -0.39}, "gap_eV": {"r²SCAN+rVV10": 1.86, "HSE06-D3(BJ)": 2.23}, "dipole_e_Å": 0.06}, {"state": "the path's end", "is": "a minimum", "energy_eV": -0.34, "lengths_Å": {"C74–H73": 1.09, "Ga5–C74": 3.23, "As2–H73": 3.3}, "bonded_neighbours_Å": {"As2": "Ga4 2.42, Ga5 2.42, Ga14 2.47", "Ga5": "As17 2.42, As2 2.42, As3 2.42", "H73": "C74 1.09", "C74": "H76 1.09, H75 1.09, H73 1.09, H77 1.09"}, "bader_charges_e": {"As2": -0.63, "Ga5": 0.7, "H73": 0.0, "C74": -0.01}, "gap_eV": {"r²SCAN+rVV10": 1.79, "HSE06-D3(BJ)": 2.16}, "dipole_e_Å": 0.04}, {"state": "the surface after the step", "is": "a minimum", "bonded_neighbours_Å": {"As2": "Ga4 2.42, Ga5 2.42, Ga14 2.47", "Ga5": "As17 2.41, As3 2.42, As2 2.42"}, "bader_charges_e": {"As2": -0.63, "Ga5": 0.68}, "gap_eV": {"r²SCAN+rVV10": 1.78, "HSE06-D3(BJ)": 2.15}, "band_edges_from_the_vacuum_eV": {"r²SCAN+rVV10": {"highest_filled": -5.65, "lowest_empty": -3.87}, "HSE06-D3(BJ)": {"highest_filled": -5.83, "lowest_empty": -3.68}}, "dipole_e_Å": -0.04}, {"state": "the leaving gas", "is": "a molecule of CH₄", "lengths_Å": {"C74–H73": 1.09}, "bonded_neighbours_Å": {"H73": "C74 1.09", "C74": "H77 1.09, H75 1.09, H73 1.09, H76 1.09"}, "bader_charges_e": {"H73": -0.01, "C74": 0.02}, "homo_lumo_gap_eV": {"r²SCAN+rVV10": 9.73, "HSE06-D3(BJ)": 10.18}}]}, "structures": {"about": "Positions in Å of the reacting groups and the atoms that hold them, with the vacuum along +z. The slab is periodic in its plane, so two bonded atoms may be printed a cell apart. The minima and saddles are r²SCAN+rVV10's.", "the path's start": "As2 3.91 1.17 15.42; As3 8.03 1.16 15.52; Ga4 1.89 2.33 14.80; Ga5 6.44 2.97 15.39; Ga14 3.95 -0.10 13.30; As17 6.05 4.18 13.29; H73 4.70 2.27 14.66; C74 5.89 3.80 17.08; H75 4.92 4.28 16.98; H76 5.86 3.03 17.85; H77 6.63 4.56 17.35", "the saddle": "As2 3.93 1.10 15.53; As3 8.03 1.12 15.52; Ga4 1.97 2.31 14.85; Ga5 6.22 2.63 15.08; Ga14 4.03 -0.02 13.33; As17 5.99 4.17 13.24; H73 4.85 2.56 16.11; C74 5.73 3.62 16.90; H75 4.79 4.17 17.02; H76 5.93 2.99 17.76; H77 6.52 4.37 16.80", "the path's end": "As2 3.99 1.15 15.50; As3 8.01 1.18 15.50; Ga4 2.01 2.35 14.83; Ga5 5.99 2.36 14.86; Ga14 4.00 -0.06 13.35; As17 6.00 4.18 13.28; H73 4.94 3.62 17.47; C74 5.94 4.01 17.64; H75 5.88 4.88 18.29; H76 6.57 3.25 18.09; H77 6.39 4.35 16.70"}, "notes_on_the_results": {"doubts": ["The path's start lies 0.49 eV above the surface before the step. No path up to it was converged, so a higher saddle may lie there."]}, "run_times": ["relaxations with the learned potential PET-MAD and D3(BJ) (77 atoms): 27 s on 8 vCPUs (Intel Xeon).", "search for the step's paths with the learned potential PET-MAD and D3(BJ) (77 atoms): 1,957 s on 16 vCPUs (AMD EPYC).", "r²SCAN+rVV10 relaxation in our DFT code, with the learned potential PET-MAD choosing the steps, 3 runs (72 to 77 atoms): 70 to 135 s each on 16 vCPUs (AMD EPYC, Intel Xeon).", "r²SCAN+rVV10 single point in our DFT code, with a search for lower electronic states, 7 runs (72 to 77 atoms): 108 to 343 s each on 16 vCPUs (AMD EPYC, Intel Xeon, Intel Xeon 6975P-C).", "r²SCAN+rVV10 search for saddles and their ends in our DFT code, with the learned potential PET-MAD choosing the steps (77 atoms): 1,397 s on 16 vCPUs (Intel Xeon).", "r²SCAN+rVV10 relaxation of a molecule in our DFT code, with the learned potential PET-MAD choosing the steps (5 atoms): 62 s on 8 vCPUs (Intel Xeon).", "r²SCAN+rVV10 single point of a molecule in our DFT code, with a search for lower electronic states (5 atoms): 59 s on 8 vCPUs (Intel Xeon).", "rev-vdW-DF2 single point of a molecule in our DFT code, with a search for lower electronic states (5 atoms): 35 s on 8 vCPUs (AMD EPYC).", "RPBE single point of a molecule in our DFT code, with a search for lower electronic states (5 atoms): 15 s on 8 vCPUs (Intel Xeon).", "HSE06-D3(BJ) single point of a molecule in our DFT code, with a search for lower electronic states (5 atoms): 32 s on 8 vCPUs (Intel Xeon).", "ωB97M-V single point of a molecule in our DFT code, with a search for lower electronic states (5 atoms): 83 s on 8 vCPUs (AMD EPYC).", "rev-vdW-DF2 single point in our DFT code, with a search for lower electronic states (77 atoms): 144 s on 16 vCPUs (AMD EPYC).", "RPBE single point in our DFT code, with a search for lower electronic states (77 atoms): 94 s on 16 vCPUs (Intel Xeon).", "HSE06-D3(BJ) single point in our DFT code, with a search for lower electronic states (77 atoms): 21 s on one H100.", "ωB97M-V single point in our DFT code, with a search for lower electronic states (77 atoms): 54 s on one H100.", "rev-vdW-DF2 single points on 3 structures in our DFT code, with a search for lower electronic states (77 atoms): 337 s on 16 vCPUs (Intel Xeon).", "RPBE single points on 3 structures in our DFT code, with a search for lower electronic states (77 atoms): 420 s on 16 vCPUs (Intel Xeon).", "HSE06-D3(BJ) single points on 3 structures in our DFT code, with a search for lower electronic states (77 atoms): 1,800 s on 16 vCPUs (AMD EPYC).", "ωB97M-V single points on 3 structures in our DFT code, with a search for lower electronic states (77 atoms): 12,737 s on 16 vCPUs (Intel Xeon).", "r²SCAN+rVV10 force constants by finite differences in our DFT code, 4 runs (72 to 77 atoms): 773 to 2,046 s each on 16 vCPUs (Intel Xeon, Intel Xeon 6975P-C).", "r²SCAN+rVV10 force constants by finite differences in our DFT code (5 atoms): 181 s on 8 vCPUs (Intel Xeon)."]}